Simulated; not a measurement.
{"formula": "Sr2CrO4Cl", "space_group": "Pbcm", "property": "a calculation that gave no result", "of": {"calculation": "magnetocrystalline anisotropy", "settings": {"functional": "r2SCAN", "self-consistent": false}}, "method": {"name": "magnetocrystalline anisotropy, for the crystal as relaxed in r²SCAN+U (U = 1 eV on Cr)", "program": "dft"}, "notes": ["The remaining notes are on the crystal's structure and ground state.", "r²SCAN+U can choose the wrong magnetic order, or give one to a crystal that really has none."], "caution": "The crystal's structure or ground state is in some doubt; see the notes after the results.", "structure": {"cell": {"a": 6.515, "b": 7.472, "c": 11.429}, "sites": [["Sr", "4c", 0.1216, 0.25, 0], ["Sr", "4d", 0.3651, 0.534, 0.25], ["Cr", "4c", 0.6238, 0.25, 0], ["Cl", "4d", 0.023, 0.8283, 0.25], ["O", "8e", 0.2175, 0.5773, 0.0327], ["O", "8e", 0.4648, 0.2317, 0.6178]], "relaxed_in": "r²SCAN+U (U = 1 eV on Cr)", "starting_structure": "a calculated one from the Materials Project"}, "ground_state": {"method": "r²SCAN+U", "program": "dft", "energy_above_hull_meV_per_atom": 0, "magnetic_order": "ferromagnetic", "kind_of_order_is_decided_in_this_method": false}, "notes_on_the_results": {"notes": ["The anisotropy is not settled, since the spins' response to spin–orbit coupling comes out unstable. An unstable response may be the method's fault, or the calculated collinear order may be no minimum.", "The remaining notes are on the crystal's structure and ground state.", "The magnetic order is undecided, since the lowest states are too close to rank with confidence.", "The gap depends on the order: in r²SCAN+U and on the same k-points, another state, with opposed spins and no net moment, has a gap that is 0.07 eV wider.", "In our tests on oxides of tetravalent or pentavalent Cr, so narrow a gap in r²SCAN with a U was typically a quarter of HSE06's. So it may be several times too narrow, though the only one that we could set against measurement was too wide."]}, "run_times": {"this_calculation": ["r²SCAN single point with force-theorem magnetic anisotropy, stopped by an error, 3 runs (32 atoms, 32 k-points, spin-polarised): 2.0 to 3.4 min each on 16 vCPUs (AMD EPYC), summing to 7.5 min."]}}